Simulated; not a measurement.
{"formula": "BaSrPd4Ge2", "space_group": "P-6m2", "property": "electric field gradients and quadrupole couplings", "method": {"name": "r²SCAN", "program": "our DFT code", "known_error": "In our tests on 74 crystals, 83 quadrupole couplings of various elements lay typically 10% from the measured ones, and within 25% four times in five, though small ones can be far off."}, "notes": ["The gradients are for atoms at rest. Vzz is the tensor's principal value of largest size. A coupling is the size of eQVzz/h, for the isotope's tabulated quadrupole moment Q (Stone, IAEA, INDC(NDS)-0833, 2021). A site's number counts its element's sites in the structure's order."], "caution": "Some of these results are doubtful; see the notes after them.", "structure": {"cell": {"a": 4.391, "c": 10.84}, "sites": [["Ba", "1a", 0, 0, 0], ["Sr", "1d", "1/3", "2/3", 0.5], ["Pd", "2g", 0, 0, 0.3043], ["Pd", "2h", "1/3", "2/3", 0.2121], ["Ge", "2i", "2/3", "1/3", 0.2583]], "relaxed_in": "r²SCAN", "starting_structure": "a calculated one from the Open Quantum Materials Database"}, "values": {"sites": {"Ba": {"Vzz_1e21_V_per_m2": -17.6, "asymmetry": 0.0, "Vzz_axis": "along c (towards a neighbouring Pd)", "isotope": "137Ba", "quadrupole_coupling_size_MHz": 100, "highest_NQR_line_MHz": 50.1}, "Sr": {"Vzz_1e21_V_per_m2": -7.03, "asymmetry": 0.0, "isotope": "87Sr", "quadrupole_coupling_size_MHz": 51.8, "highest_NQR_line_MHz": 8.64}, "Pd1": {"Vzz_1e21_V_per_m2": 8.71, "asymmetry": 0.0, "isotope": "105Pd", "quadrupole_coupling_size_MHz": 139, "highest_NQR_line_MHz": 41.7}, "Pd2": {"Vzz_1e21_V_per_m2": 10.1, "asymmetry": 0.0, "isotope": "105Pd", "quadrupole_coupling_size_MHz": 161, "highest_NQR_line_MHz": 48.3}, "Ge": {"Vzz_1e21_V_per_m2": 8.4, "asymmetry": 0.0, "isotope": "73Ge", "quadrupole_coupling_size_MHz": 39.8, "highest_NQR_line_MHz": 6.63}}}, "ground_state": {"method": "r²SCAN", "program": "our DFT code", "energy_above_hull_meV_per_atom": 60, "magnetic_order": "none"}, "notes_on_the_results": {"notes": ["The gradient at Pd1 and Pd2 is what is left of large parts that cancel. In our repeats of gradients over 0.3 × 10²¹ V/m² that passed our other checks, our DFT code's and VASP's sizes differed by over a quarter at 3 of 36 sites of Pd and 12 of 55 of Pt.", "At Sr, Pd1, Pd2 and Ge, a coarser mesh of k-points may change the gradient by up to a quarter, or by 0.04 × 10²¹ V/m² where it is small."]}, "run_times": {"this_property": ["Our DFT code, r²SCAN single point with electric field gradients (8 atoms, 2,888 k-points): 22 s on 16 vCPUs (AMD EPYC).", "Our DFT code, r²SCAN single point with electric field gradients (8 atoms, 1,350 k-points): 36 s on 4 vCPUs (AMD EPYC).", "Together these used 8.3 vCPU-minutes."]}}